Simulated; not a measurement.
{"formula": "KBiP2S6", "space_group": "P2_1", "property": "Seebeck coefficient against doping and temperature", "of": {"carriers": "electrons"}, "method": {"name": "Boltzmann equation at a constant relaxation time, on r²SCAN's bands with spin–orbit coupling", "program": "The DFT code and BoltzTraP2 26.3.1", "known_error": "In our only tests with gaps over 1 eV in r²SCAN, on three oxides and TiCoSb, whose gaps reach 2.2 eV, it fell short of all 14 measured coefficients, typically by a third. Our checks add no k-points between the lines that a note describes, so a value can occasionally be off by several times what they show, above all where many bands cross near an edge, as in a supercell."}, "notes": ["Each mass is that of one parabolic band with as many electrons and the same conductivity or Seebeck coefficient.", "While one sign of carrier conducts, the coefficient depends on how the relaxation time changes with energy, and not on its length. The second set of values has scattering in proportion to the density of states, which in doped crystals missed measurements by more, nearly always falling short, and sometimes had the wrong sign.", "The highest power factor is sought among the dopings of 10¹⁷ to 10²¹ per cm³ that give the coefficient the carriers' own sign, and leave the Fermi level within 0.5 eV of the gap.", "Doping only moves the Fermi level in the static crystal's bands, which is crude at 10²¹ per cm³. Phonon drag and polarons are left out, and whether the crystal can be so doped or so heated isn't calculated.", "The remaining notes are on the crystal's structure and ground state.", "Without spin–orbit coupling, the gap in r²SCAN of a compound of Pb, Bi or Po can be far wider than the real one, as it is in PbTe and Bi₂Te₃.", "With spin–orbit coupling a gap in r²SCAN is usually too narrow, so it needn't be nearer the real one than the gap without."], "caution": "Some of these results are doubtful; see the notes after them.", "values": {"net_doping_per_cm3": [1e+18, 1e+19, 1e+20, 1e+21], "seebeck_coefficient_microvolt_per_K": {"300 K": [-654, -456, -258, -67], "600 K": [-704, -505, -306, -103], "900 K": [-728, -529, -330, -127]}, "seebeck_coefficient_with_scattering_by_density_of_states_microvolt_per_K": {"300 K": [-645, -447, -249, -45], "600 K": [-686, -488, -288, -84], "900 K": [-712, -514, -315, -114]}, "seebeck_coefficient_by_axis_microvolt_per_K": {"best conducting": {"300 K": [-661, -462, -263, -69], "600 K": [-707, -508, -309, -105], "900 K": [-728, -529, -330, -124]}, "second": {"300 K": [-657, -459, -262, -65], "600 K": [-705, -506, -307, -100], "900 K": [-731, -533, -334, -133]}, "third": {"300 K": [-581, -383, -182, -31], "600 K": [-646, -447, -250, -80], "900 K": [-691, -494, -297, -116]}}, "conductivity_over_relaxation_time_1e18_per_ohm_m_s": {"300 K": [0.0071, 0.071, 0.71, 7.1], "600 K": [0.0067, 0.067, 0.66, 6.0], "900 K": [0.0058, 0.058, 0.58, 5.0]}, "conductivity_over_relaxation_time_by_axis_1e18_per_ohm_m_s": {"best conducting": {"300 K": [0.013, 0.13, 1.3, 14], "600 K": [0.013, 0.13, 1.3, 12], "900 K": [0.011, 0.11, 1.1, 9.8]}, "second": {"300 K": [0.0068, 0.068, 0.68, 7.2], "600 K": [0.0065, 0.065, 0.65, 5.9], "900 K": [0.0057, 0.057, 0.57, 5.0]}, "third": {"300 K": [0.0015, 0.015, 0.13, 0.46], "600 K": [0.0008, 0.0079, 0.074, 0.43], "900 K": [0.00056, 0.0056, 0.053, 0.38]}}, "undoped_seebeck_coefficient_microvolt_per_K": {"900 K": -171}, "undoped_seebeck_coefficient_with_scattering_by_density_of_states_microvolt_per_K": {"900 K": -235}, "undoped_seebeck_coefficient_by_axis_microvolt_per_K": {"best conducting": {"900 K": -631}, "second": {"900 K": -123}, "third": {"900 K": 934}}, "undoped_conductivity_over_relaxation_time_1e18_per_ohm_m_s": {"900 K": 6.9e-05}, "undoped_conductivity_over_relaxation_time_by_axis_1e18_per_ohm_m_s": {"best conducting": {"900 K": 9.9e-05}, "second": {"900 K": 7.1e-05}, "third": {"900 K": 3.8e-05}}, "undoped_carriers_of_each_sign_per_cm3": {"900 K": 6900000000000000.0}, "fermi_level_above_the_conduction_band_bottom_eV": {"300 K": [-0.14, -0.08, -0.01, 0.1], "600 K": [-0.32, -0.2, -0.08, 0.09], "900 K": [-0.52, -0.34, -0.16, 0.06]}, "conductivity_mass_in_electron_masses": {"300 K": [4.0, 4.0, 4.0, 4.0], "600 K": [4.2, 4.2, 4.2, 4.7], "900 K": [4.8, 4.8, 4.9, 5.6]}, "seebeck_mass_in_electron_masses": {"300 K": [3.5, 3.5, 3.4, 2.3], "600 K": [2.5, 2.5, 2.5, 1.9], "900 K": [2.0, 2.0, 2.0, 1.6]}, "highest_power_factor_over_relaxation_time_1e10_W_per_m_K2_s": {"300 K": 5.8, "600 K": 8.9, "900 K": 9.8}, "doping_at_that_power_factor_per_cm3": {"300 K": 3e+20, "600 K": 4e+20, "900 K": 5e+20}, "seebeck_coefficient_at_that_power_factor_microvolt_per_K": {"300 K": -166, "600 K": -185, "900 K": -192}, "gap_of_these_bands_eV": 1.83}, "structure": {"cell": {"a": 6.689, "b": 7.558, "c": 9.932, "beta": 92.1}, "sites": [["K", "2a", 0.1976, 0, 0.0026], ["Bi", "2a", 0.2929, 0.7396, 0.4847], ["P", "2a", 0.1873, 0.2886, 0.328], ["P", "2a", 0.2982, 0.511, 0.201], ["S", "2a", 0.0738, 0.7029, 0.7523], ["S", "2a", 0.0905, 0.702, 0.2289], ["S", "2a", 0.155, 0.4019, 0.5153], ["S", "2a", 0.3272, 0.4268, 0.0154], ["S", "2a", 0.4071, 0.0998, 0.3288], ["S", "2a", 0.4489, 0.0887, 0.6903]], "relaxed_in": "r²SCAN", "starting_structure": "a measured one from the Crystallography Open Database"}, "ground_state": {"method": "r²SCAN", "program": "dft", "energy_above_hull_meV_per_atom": 0, "magnetic_order": "none"}, "notes_on_the_results": {"notes": ["The bands have a gap of 1.83 eV, against a gap of 2.53 eV without spin–orbit coupling.", "Within 0.3 eV of their bottom, the conduction bands have minima at a point near k = (0.2, 0, 0.39) (2 valleys, in one spin–orbit branch), at a point near k = (0.4, 0, −0.28) (2 valleys, in one spin–orbit branch, 0.28 eV higher) and at the zone-boundary point k = (0, 0.5, 0.5) (one valley, 0.29 eV higher). Here k is in the reciprocal axes of the conventional cell. Valleys with a barrier of under 15 meV between them count as one. Where the coupling parts the spins, a valley that is named for a point may lie beside it. Where two bands cross, the interpolation can make the crossing look like a valley.", "The sums count the calculated bands' states within 1.2 eV of the band edges, with BoltzTraP2's limit on the Fermi function's argument (fd._FD_XMAX) set to 60. For the second set, our script finds the mean squared velocity at each energy in bins of 0.005 meV, on up to eight randomly shifted k-meshes.", "BoltzTraP2 interpolated the bands from 657 k-points that symmetry leaves distinct, and misses further points near the edges by about 2 meV. The crystal's lattice planes lie up to 9.9 Å apart, so each k-point near a band edge was put on a line of 16 across the zone, at right angles to those planes. As a check, the sums were repeated with lines of half as many, and with a Fourier series that is smoother from one line to the next, each time with other random shifts. That changes the given tables of Seebeck coefficients and conductivities by 2% or less, with a coefficient's size taken as at least 86 μV/K and at most 500.", "The undoped values hang on the gap, and the coefficient above all on the assumption that electrons and holes have the same relaxation time. At 900 K they hold only for a perfect crystal, since a real one's defects can outnumber so few carriers. At 300 and 600 K so few carriers cross the gap that they aren't given.", "The values without an axis are for grains of all orientations side by side. In so low a symmetry the axes are the conductivity's principal ones, which are found anew at each doping and temperature. It can conduct under 5% as well along the third as it does at best, so the coefficient there is of little use."]}, "run_times": {"this_property": ["r²SCAN+SOC single point with band energies, 2 runs (20 atoms, 24 k-points): 47 s (bands at 28 k-points) and 3.9 min (bands at 161 k-points) on 16 vCPUs (AMD EPYC).", "r²SCAN+SOC single point with band energies, 3 runs (20 atoms, 24 k-points): from 3.8 min to 7.4 min (both of those: bands at 171 k-points) on 16 vCPUs (Intel Xeon), summing to 16 min.", "BoltzTraP2, band interpolation and Boltzmann transport, 3 runs (20 atoms, 30 bands): from 13 s (333 irreducible k-points) to 53 s (657 irreducible k-points) on 4 vCPUs (AMD EPYC), summing to 85 s.", "BoltzTraP2, band interpolation and search for valleys (20 atoms, 30 bands, 149 irreducible k-points): 3 s on 4 vCPUs (AMD EPYC).", "Together these used 5.6 vCPU-hours."]}}